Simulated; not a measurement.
{"formula": "Nb3Al2", "space_group": "P4/mbm", "property": "optical response and colour of a metal", "method": {"name": "r²SCAN", "program": "dft", "known_error": "In our tests on 21 metals, its reflectance near 633 nm missed the measured one by 4 percentage points in the median, but by 19 to 28 in copper, TiN and AuAl₂, and in an earlier test by 38 in VN."}, "notes": ["The spectrum is that of independent particles, without local fields or spin–orbit coupling. The free electrons' damping isn't calculated, but taken as 0.1 eV. The transitions between bands are smeared by 0.1 eV, and their lifetimes, which would smooth peaks and dips, are left out.", "A reflectance is a flat surface's at normal incidence, and the colour is that of its mirror reflection in daylight. They and ε are means over polarisations. The film is free-standing and has that mean ε, and the sunlight is AM1.5G. The sphere is far smaller than the wavelength, and a value for a range is a mean over photon energy.", "The lowest plasmon is taken as the first energy at which ε₁ rises through zero with an ε₂ under 2, or under 5 if that zero is sharp. The strongest peak of energy loss can lie far higher. Over 8 eV ε₁ often grazes zero, so the plasmon can be many eV wide, and another zero could have counted. Its energy hasn't been tested against measurement."], "structure": {"cell": {"a": 6.999, "c": 3.493}, "sites": [["Nb", "2a", 0, 0, 0], ["Nb", "4h", 0.1746, 0.6746, 0.5], ["Al", "4g", 0.3744, 0.8744, 0]], "relaxed_in": "r²SCAN", "starting_structure": "a calculated one from the Alexandria database"}, "values": {"unscreened_plasma_energy_of_free_electrons_eV": 3.59, "least_unscreened_plasma_energy_over_polarisations_eV": 2.8, "polarisation_of_plasmon_and_onset": "along c", "lowest_plasmon_eV": 18.79, "interband_onset_eV": null, "reflectance_percent": {"450 nm": 50, "550 nm": 50, "633 nm": 50, "650 nm": 50}, "permittivity_at_633_nm": {"ε1": 5.8, "ε2": 20}, "interband_ε2": {"0.5 eV": 56, "0.75 eV": 38, "1 eV": 31, "1.25 eV": 26, "1.5 eV": 24, "2 eV": 20, "3 eV": 17, "5 eV": 9.6}, "colour_CIELAB": {"L*": 76, "a*": 0, "b*": 0, "C*": 0}, "sunlight_absorbed_by_an_opaque_piece_percent": 45, "daylight_through_a_10_nm_film_percent": 22, "width_of_hyperbolic_range_eV": 0.0, "absorption_of_a_small_sphere_in_water_um2_per_um3": {"400 to 700 nm": 12, "700 to 1350 nm": 5.3}, "mean_interband_ε2_from_800_to_2500_nm": 34}, "ground_state": {"method": "r²SCAN", "program": "dft", "energy_above_hull_meV_per_atom": 36, "magnetic_order": "none"}, "notes_on_the_results": {"notes": ["The free electrons' plasma energy is 3.59 eV (2.8 across c and 4.8 along c). The plasmon is given for light polarised along c, where the crystal conducts best. That polarisation's ε₁ first rises through zero at 1.18 eV, but with an ε₂ of 21 that is too damped to count as a plasmon. The lowest zero that is sharp, or has little loss, is the plasmon at 18.79 eV.", "Up to 8 eV, the mean ε₂ of the transitions between bands has a local peak of 56 at 0.5 eV. For light polarised along c, the ε₂ of the transitions between bands is already over 1 at 0.3 eV, the lowest energy that is looked at, so no onset is given. A clear window, in which it stays under 1 just above the plasmon, is looked for only where the plasmon lies under 5 eV.", "The absorption of a small sphere of it in water has no strong, clear peak between 0.5 and 5 eV, but rises to 56 μm² per μm³ by 5 eV. The sphere's plasmon needs ε₁ near −3.5 and a small ε₂.", "From 4.00 eV to 4.52 eV, ε₁ is negative for one polarisation and positive for another, and that is the widest of several such stretches. But to count as hyperbolic it has to be larger in size than ε₂ in both, and no such range is 0.05 eV wide. Within that stretch it comes nearest at 4.09 eV, where ε is −0.99 + 16i across c and 0.80 + 13i along c."]}, "run_times": {"this_property": ["r²SCAN single point with independent-particle optics (10 atoms, 350 k-points, 175-point k-mesh for the optics, 127 bands, k·p interpolation between the k-points): 53 s on 4 vCPUs (AMD EPYC)."]}}